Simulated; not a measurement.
{"formula": "Co2VGa", "space_group": "P4/mmm", "property": "magnetocrystalline anisotropy and orbital moments", "method": {"name": "r²SCAN with spin–orbit coupling, in the projected form, by second variation, summed by tetrahedra", "program": "dft", "known_error": "On 20 ferromagnetic metals in our tests, given their measured structures and orders, it had the measured easy direction for 16 and the anisotropy constant within a factor of two for 10, but another order can reverse its sign. r²SCAN has no unique form for spins that can tilt. On 60 random magnets with small cells, in the DFT code but with smearing, older PAW data and coarser k-meshes, the spin–orbit part in its multicollinear form, which we trust less, differed from the projected form's by a median of 21%, and had the other sign for 6. In the projected form, second variation came within 10% of self-consistent runs for 56 of the 58 of those that had both."}, "notes": ["The anisotropy field is 2K/M, the magnetic hardness is √(K/μ₀M²), and the bound on the energy product is for a coercivity as large as that field.", "The anisotropy is for 0 K, and includes the dipolar energy. We haven't tested the orbital moments against measurements.", "The remaining notes are on the crystal's structure and ground state.", "r²SCAN puts the magnetic metals Cr, Fe and Co too low in energy beside many of their compounds, so one that has been made can seem unstable, most of all where that element is among its competing phases.", "r²SCAN can give a metal moments that are too large, or that the real one lacks, and can choose the wrong order."], "caution": "The crystal's structure or ground state is in some doubt; see the notes after the results.", "structure": {"cell": {"a": 2.894, "c": 5.663}, "sites": [["Co", "2g", 0, 0, 0.2394], ["V", "1c", 0.5, 0.5, 0], ["Ga", "1d", 0.5, 0.5, 0.5]], "relaxed_in": "r²SCAN", "starting_structure": "a calculated one from the Open Quantum Materials Database"}, "values": {"anisotropy_constant_MJ_per_m3": 0.09, "anisotropy_energy_meV_per_magnetic_atom": 0.013, "easy_axis": "c", "direction_is_clear_of_the_k_point_error": true, "anisotropy_field_T": 0.42, "magnetic_hardness_parameter": 0.63, "bound_on_the_energy_product_kJ_per_m3": 57, "spin_magnetisation_T": 0.54, "orbital_moments_μB": {"spins along c": {"Co": 0.033, "V": 0.004}, "spins along a": {"Co": 0.029, "V": 0.008}}}, "measured": ["Measured on Co2VGa (Fm-3m): saturation moment per atom 0.48 μB.", "Measured on Co2VGa (L2_1 cubic full Heusler, Fm-3m): saturation moment per atom 0.4825 μB (0 K, vibrating sample magnetometry).", "Measured on Co2VGa (L2_1 Heusler, Fm-3m): saturation moment per atom 0.48 μB."], "ground_state": {"method": "r²SCAN", "program": "dft", "energy_above_hull_meV_per_atom": 93, "magnetic_order": "ferromagnetic"}, "notes_on_the_results": {"notes": ["Spin–orbit coupling is added to the collinear state by second variation. In r²SCAN the spin moments within atomic spheres are Co 1.12, V 0.15 μB.", "The easy axis is c. Spins at right angles to it, along a, cost 0.0134 meV per magnetic atom more, so K = 0.090 MJ/m³, to within about 0.013 from the k-points and how they are summed.", "In meV per magnetic atom, the energy along a less that along c is made of +0.0136 from spin–orbit coupling in second variation with smearing, +0.0001 from removing the smearing and −0.0003 from the dipolar fields between the atoms (without a sample's shape). Half the change in each element's spin–orbit energy is Co +0.0099, V +0.0109, Ga −0.0061. That splits what two elements cause together equally between them, and would add up to the first part if second order were exact.", "Orbital moments are means over a site's atoms, projected on orthogonalised (Löwdin) atomic orbitals, in second variation, and positive where parallel to the atom's spin.", "The dipolar part is summed over the spin density of the run without spin–orbit coupling. It leaves out each atom's field on itself, taking an atom to be all the points that lie nearest to it. With touching spheres as the atoms, it would be −0.0005 meV per magnetic atom, in place of −0.0003.", "In its projected form, r²SCAN sees the spin density only along the direction that is being tested, so a tilt of the spins away from that direction has no exchange field.", "The finest k-mesh has 9,464 points. The directions' energies are summed on it by tetrahedra, which have no smearing but converge more slowly with the k-mesh. The density, the spin and orbital moments and the elements' shares have a Gaussian smearing of 0.1 eV. The PAW data and the cutoff, of 561 eV, are the defaults of the DFT code.", "The remaining notes are on the crystal's structure and ground state.", "The crystal's relaxation moved far from the starting structure.", "The crystal lies 93 meV per atom above another structure of this formula, a measured one (COD 1524871) in space group Fm-3m."]}, "run_times": {"this_property": ["r²SCAN single point (4 atoms, 1,183 k-points, spin-polarised): 15 s on 4 vCPUs (Intel Xeon).", "NumPy and SciPy, dipolar sum over the spin density: 1 s on 4 vCPUs (Intel Xeon).", "r²SCAN single point with force-theorem magnetic anisotropy, continued from the converged state (4 atoms, 1,183 k-points, 9,464-point k-mesh for the non-self-consistent bands, spin-polarised): 1.7 min on 4 vCPUs (Intel Xeon).", "Together these used 8.0 vCPU-minutes."]}}